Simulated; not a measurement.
{"formula": "Mg8Sn2Bi", "space_group": "C2/m", "property": "orbital make-up of the electronic states", "method": {"name": "r²SCAN, with Löwdin's projections of the states", "program": "our DFT code", "known_error": "In our tests on 61 crystals, our DFT code and VASP agreed within 0.05 eV on a centre and 1 point on a share nine times in ten, but another choice of orbitals often changes a share by 10 to 60% of itself, and typically moves a centre by 0.1 eV, or by 0.3 for an early metal's d and 0.7 for a metal's p."}, "notes": ["Our DFT code projects the states on free atoms' orbitals, made orthogonal by Löwdin's method, and our own script averages over energy, so counts and shares are approximate.", "A shell's centre is the mean energy of the middle 80% of its filled states, over all its element's atoms, and its marks are the means around their 10% and 90% points. Its count includes its share of the bonds, so a formally empty shell has one too.", "Energies are from the Fermi level, and states are counted down to −17 eV. A shell may have gaps between its marks, so its centre is a mean and needn't be a level. Weight in a distant band can pull a mark far out, and the centre too.", "Densities of states are of both spins, and are converged to about 5%, except beside narrow peaks and in dips. Those at the Fermi level are averaged over about 0.1 eV, so beside a steep edge they take in its tail.", "These states are calculated without spin–orbit coupling, which would split Bi 6p and Sn 5p."], "caution": "Some of these results are doubtful; see the notes after them.", "structure": {"cell": {"a": 16.564, "b": 4.518, "c": 7.32, "beta": 107.64}, "sites": [["Mg", "4i", 0.093, 0, 0.4744], ["Mg", "4i", 0.1763, 0, 0.9245], ["Mg", "4i", 0.3387, 0, 0.7579], ["Mg", "4i", 0.4662, 0, 0.2705], ["Sn", "4i", 0.2939, 0, 0.3158], ["Bi", "2a", 0, 0, 0]], "relaxed_in": "r²SCAN", "starting_structure": "a calculated one from the Alexandria database"}, "values": {"filled_shells": {"Sn 5s": {"electrons_per_atom": 1.8, "centre_eV": -7.63, "lower_mark_eV": -9.0, "upper_mark_eV": -3.2}, "Sn 5p": {"electrons_per_atom": 4.2, "centre_eV": -2.78, "lower_mark_eV": -5.1, "upper_mark_eV": -0.8}, "Bi 6s": {"electrons_per_atom": 1.9, "centre_eV": -11.46, "lower_mark_eV": -11.7, "upper_mark_eV": -7.7}, "Bi 6p": {"electrons_per_atom": 4.6, "centre_eV": -3.19, "lower_mark_eV": -5.2, "upper_mark_eV": -1.1}}, "states_at_the_fermi_level_per_eV_per_atom": 0.29, "mean_states_per_eV_per_atom_in_ranges_from_the_fermi_level": {"−1.5 to 0 eV": 0.36, "−0.3 to 0 eV": 0.32, "0 to 0.3 eV": 0.31, "0 to 1.5 eV": 0.4}, "shares_at_the_fermi_level_percent": {"Sn 5p": 17, "Bi 6p": 8, "Sn 5s": 2, "Bi 6s": 1, "the rest": 73}, "states_at_the_fermi_level_per_eV_per_atom_of_its_element": {"Sn 5s": 0.03, "Sn 5p": 0.27, "Bi 6s": 0.02, "Bi 6p": 0.24}}, "ground_state": {"method": "r²SCAN", "program": "our DFT code", "energy_above_hull_meV_per_atom": 118, "magnetic_order": "none"}, "notes_on_the_results": {"notes": ["Within 1.5 eV of the Fermi level the density of states, per eV and atom and averaged over about 0.1 eV, is highest (0.47) at +1.35 eV. Within 1.5 eV of the Fermi level it is lowest (0.29) at the Fermi level.", "The rest of the states lies in shells that aren't named, such as most elements' outer s, or in no orbital, as between the atoms. At the Fermi level it is so large that the named shells are a poor description. Most metals' empty p shells aren't projected on, so their neighbours' counts and shares take in part of that weight."]}, "run_times": {"this_property": ["Our DFT code, r²SCAN single point with density of states (11 atoms, 320 k-points, 2,250-point k-mesh for the density of states): 58 s on 16 vCPUs (AMD EPYC)."]}}